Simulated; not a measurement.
{"formula": "SbAs", "space_group": "R-3m", "property": "orbital make-up of the electronic states", "method": {"name": "r²SCAN+rVV10, with Löwdin's projections of the states", "program": "our DFT code", "known_error": "In our tests on 61 crystals, our DFT code and VASP agreed within 0.05 eV on a centre and 1 point on a share nine times in ten, but another choice of orbitals often changes a share by 10 to 60% of itself, and typically moves a centre by 0.1 eV, or by 0.3 for an early metal's d and 0.7 for a metal's p."}, "notes": ["Our DFT code projects the states on free atoms' orbitals, made orthogonal by Löwdin's method, and our own script averages over energy, so counts and shares are approximate.", "A shell's centre is the mean energy of the middle 80% of its filled states, over all its element's atoms, and its marks are the means around their 10% and 90% points. Its count includes its share of the bonds, so a formally empty shell has one too.", "Energies are from the Fermi level, and states are counted down to −17 eV. A shell may have gaps between its marks, so its centre is a mean and needn't be a level. Weight in a distant band can pull a mark far out, and the centre too.", "Densities of states are of both spins, and are converged to about 5%, except beside narrow peaks and in dips. Those at the Fermi level are averaged over about 0.1 eV, so beside a steep edge they take in its tail.", "The rest of the states lies in shells that aren't named, such as most elements' outer s, or in no orbital, as between the atoms.", "These states are calculated without spin–orbit coupling, which would split Sb 5p."], "caution": "The crystal's structure or ground state is in some doubt; see the notes after the results.", "values": {"filled_shells": {"Sb 5s": {"electrons_per_atom": 1.8, "centre_eV": -9.6, "lower_mark_eV": -13.1, "upper_mark_eV": -4.0}, "Sb 5p": {"electrons_per_atom": 3.0, "centre_eV": -3.94, "lower_mark_eV": -9.7, "upper_mark_eV": -1.5}, "As 4s": {"electrons_per_atom": 1.8, "centre_eV": -11.13, "lower_mark_eV": -13.5, "upper_mark_eV": -4.9}, "As 4p": {"electrons_per_atom": 3.4, "centre_eV": -3.78, "lower_mark_eV": -8.5, "upper_mark_eV": -1.5}}, "states_at_the_fermi_level_per_eV_per_atom": 0.069, "mean_states_per_eV_per_atom_in_ranges_from_the_fermi_level": {"−1.5 to 0 eV": 0.25, "−0.3 to 0 eV": 0.1, "0 to 0.3 eV": 0.058, "0 to 1.5 eV": 0.5}, "shares_at_the_fermi_level_percent": {"As 4p": 38, "Sb 5p": 37, "Sb 5s": 12, "As 4s": 9, "the rest": 4}, "states_at_the_fermi_level_per_eV_per_atom_of_its_element": {"Sb 5s": 0.017, "Sb 5p": 0.051, "As 4s": 0.012, "As 4p": 0.052}}, "structure": {"cell": {"a": 4.053, "c": 22.042}, "sites": [["Sb", "6c", 0, 0, 0.111], ["As", "6c", 0, 0, 0.3819]], "relaxed_in": "r²SCAN+rVV10", "starting_structure": "a calculated one from the Alexandria database"}, "ground_state": {"method": "r²SCAN+rVV10", "program": "our DFT code", "energy_above_hull_meV_per_atom": 13, "magnetic_order": "none"}, "notes_on_the_results": {"notes": ["Within 1.5 eV of the Fermi level the density of states, per eV and atom and averaged over about 0.1 eV, is highest (0.78) at +0.85 eV. Within 1.5 eV of the Fermi level it is lowest (0.045) at +0.05 eV.", "The remaining notes are on the crystal's structure and ground state.", "The crystal lies 13 meV per atom above another structure of this formula, one from the Materials Project in space group R3m."]}, "run_times": {"this_property": ["Our DFT code, r²SCAN+rVV10 single point with density of states (4 atoms, 10×10×10 k-mesh, 19×19×19 k-mesh for the density of states): 26 s on 16 vCPUs (Intel Xeon)."]}}